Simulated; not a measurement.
{"formula": "Pb2EuAl3O8", "space_group": "Pn-3m", "property": "lattice thermal conductivity", "of": {"temperature_K": 300}, "method": {"name": "harmonic phonons by finite displacements in r²SCAN", "program": "Our DFT code for the forces and phonopy 4.13 for the interpolation, with our own scripts for the force constants and sums", "known_error": "In our tests of r²SCAN, 11 of 136 crystals with a measured structure had an imaginary mode, and in 7 crystals whose lowest mode was at 20i to 73i cm⁻¹, VASP's lay within 9 cm⁻¹ of it."}, "notes": ["The vibrations are calculated without spin–orbit coupling, which can shift them with such heavy atoms.", "The remaining notes are on the crystal's structure and ground state.", "r²SCAN puts Eu's filled 4f levels too high, which narrows the gap of a compound of divalent Eu or closes it, and its volume can be 5% too small. It also binds trivalent Eu too weakly, by about 0.6 eV for each Eu atom beyond its usual error, in our test against measurement.", "Beside the open 4f shell of trivalent Ce, Eu or Yb, the gap in r²SCAN usually opens at the 4f levels, and was 4 to 8 times too narrow in our tests on five oxides.", "r²SCAN can choose the wrong magnetic order, or give one to a crystal that really has none."], "caution": "Some of these results are doubtful; see the notes after them.", "values": {"conductivity_W_per_m_K": null}, "structure": {"origin_choice": 2, "cell": {"a": 9.494}, "sites": [["Pb", "8e", 0.384, 0.384, 0.384], ["Eu", "4b", 0, 0, 0], ["Al", "12f", 0.5, 0.25, 0.75], ["O", "8e", 0.1397, 0.1397, 0.1397], ["O", "24k", 0.0925, 0.0925, 0.7628]], "relaxed_in": "r²SCAN", "starting_structure": "a measured one from the Crystallography Open Database"}, "ground_state": {"method": "r²SCAN", "program": "our DFT code", "energy_above_hull_meV_per_atom": 16, "magnetic_order": "ferromagnetic", "kind_of_order_is_decided_in_this_method": false}, "notes_on_the_results": {"notes": ["No conductivity was calculated, since the Boltzmann equation needs every phonon to be real.", "There are imaginary modes at 1 of the 4 wavevectors that were calculated. The lowest calculated mode is 30i cm⁻¹ at R. It has 83% of its kinetic energy on O and 15% on Al. O moves furthest. So the crystal would distort at 0 K, unless zero-point motion prevents it. Heat can make such a structure stable, which harmonic phonons can't show.", "The remaining notes are on the crystal's structure and ground state.", "Its Eu has a moment of about 6 μB, which marks it as trivalent, or nearly so. The real trivalent ion has no moment in its ground state, since its orbital moment, which is left out here, cancels its spin. r²SCAN also puts its one empty majority-spin 4f level at or just above the Fermi level, which closes any real gap or makes it far too narrow.", "The magnetic order is undecided, since the lowest states are too close to rank with confidence.", "The gap depends on the order: in r²SCAN and on the same k-points, another state, with opposed spins and no net moment, has a gap that is 0.06 eV wider.", "The ground state's band edges weren't searched for again with spin–orbit coupling, so its gap with that may be too wide."]}, "run_times": {"this_property": ["Our DFT code, r²SCAN single point, 40 runs (spin-polarised): from 50 s (56 atoms, 128 k-points) to 25 min (112 atoms, 64 k-points) on 16 vCPUs, summing to 9.2 h.", "Our DFT code, r²SCAN single point, 4 runs (112 atoms, spin-polarised): from 9.0 min to 14 min (both of those: 4×4×4 k-mesh) on 32 vCPUs (Intel Xeon), summing to 45 min.", "Our DFT code, PBEsol+U single point, 3 runs (56 atoms, spin-polarised): from 12 s (3×3×3 k-mesh) to 23 s (54 k-points) on 16 vCPUs (Intel Xeon), summing to 48 s.", "Our DFT code, PBEsol+U search for the lowest filling of the orbitals (56 atoms, 4 k-points, spin-polarised, light settings): 95 s on 16 vCPUs (Intel Xeon).", "Our DFT code, PBEsol+U relaxation (56 atoms, 3×3×3 k-mesh, spin-polarised, 5 steps): 25 s on 16 vCPUs (Intel Xeon).", "Our DFT code, PBEsol+U single point with band energies, 2 runs (56 atoms, 54 k-points, spin-polarised): 28 s (bands at 4 k-points) and 35 s (bands at 16 k-points) on 16 vCPUs.", "Our DFT code, PBEsol+U DFPT permittivity and Born charges with their ground state (56 atoms, 3×3×3 k-mesh, further k-points of its own for the field's response, spin-polarised): 3.8 min on 16 vCPUs (Intel Xeon).", "phonopy, phonon spectrum and thermal properties from given force constants (56 atoms): 6 s on 4 vCPUs (AMD EPYC).", "phonopy, phonon density of states from given force constants (56 atoms): 2 s on 4 vCPUs (AMD EPYC).", "Together these used 173 vCPU-hours."]}}